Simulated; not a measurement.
{"formula": "Fe3Co", "space_group": "Fm-3m", "property": "dilute substitutional solute", "of": {"solute": "W"}, "method": {"name": "r²SCAN supercell, relaxed in a fixed cell and corrected for its strain", "program": "dft", "known_error": "In pure non-magnetic metals, plain r²SCAN missed 22 measured heats of solution by 0.13 eV on average and up to 0.5, 32 changes of volume by 0.6 Å³ and up to 3.8, with transition metals' the worst, and 18 bindings with a vacancy by 0.07 eV and up to 0.2, and all three heats at saturation were 0.3 to 0.7 eV too high; no compound was checked; no magnet was checked in this functional."}, "notes": ["Those differ slightly, which adds to the error of any difference between the runs, and can by itself fail a check.", "One atom of W took the place of one of Co or Fe in a ferromagnetic supercell of 64 atoms that repeats every 9.8 Å, and the atoms were relaxed in the fixed cell. Each of three unlike sites was calculated.", "No site between the atoms was calculated. Each relaxation kept its starting symmetry, so a lower form with less would have been missed. Zero-point motion and the entropy of vibrations are left out.", "An element's sites are numbered in the order in which the structure lists them.", "The remaining notes are on the crystal's structure and ground state.", "r²SCAN puts the magnetic metals Cr, Fe and Co too low in energy beside many of their compounds, so one that has been made can seem unstable, most of all where that element is among its competing phases.", "r²SCAN can give a metal moments that are too large, or that the real one lacks, and can choose the wrong order."], "caution": "The crystal's structure or ground state is in some doubt; see the notes after the results.", "values": {"replaces": "Co", "heat_of_solution_from_its_element_eV": 0.79, "chemical_potential_of_the_replaced_atom_for_that_heat_from_its_element_eV": -0.46, "heat_of_solution_at_saturation_eV": 0.79, "change_of_volume_Å3_per_solute_atom": 4.2, "solute_moment_μB": -0.7}, "structure": {"cell": {"a": 5.676}, "sites": [["Fe", "4a", 0, 0, 0], ["Fe", "8c", 0.25, 0.25, 0.25], ["Co", "4b", 0.5, 0.5, 0.5]], "relaxed_in": "r²SCAN", "starting_structure": "an ordered model of a disordered alloy, made by putting other elements into a structure from the Materials Project or the Crystallography Open Database and relaxing it with the learned potential PET-OMat"}, "ground_state": {"method": "r²SCAN", "program": "dft", "energy_above_hull_meV_per_atom": 17, "magnetic_order": "ferromagnetic"}, "notes_on_the_results": {"notes": ["Its heat of solution on Co is 0.79 eV, counted from bcc W (space group Im-3m). That is for the growth of the host that favours the solute most, with a chemical potential, counted from the element at 0 K, of −0.46 eV for Co, in equilibrium with solid Fe₄Co from Alexandria. It would be 0.94 eV on Fe2 and 1.08 eV on Fe1, in the growth that favours each. None of the compounds of W that were calculated would form first in that growth, so the heat at saturation is the same. The higher that is, the less dissolves.", "Relaxing moves the nearest atoms: 14 Fe by 0.03 Å outwards on average. By the cell's stress and the host's bulk modulus, each atom of W would swell the crystal by 4.2 Å³, or 37% of a mean atom's volume. For the fixed cell's strain, 0.01 eV has been taken off its energy there. The W has a moment of 0.74 μB, against the host's. It changes the crystal's net moment by −4.61 μB.", "The remaining notes are on the crystal's structure and ground state.", "Another structure of this formula, one from the Materials Project in space group P4/mmm, lies 11 meV per atom below the crystal."]}, "run_times": {"this_property": ["Choice of a supercell: 3 s on 16 vCPUs (AMD EPYC).", "r²SCAN single point, 3 runs (4 atoms, 3,456 k-points, spin-polarised): 10 to 12 s each on 4 vCPUs, summing to 33 s.", "r²SCAN single point, 6 runs (64 atoms, spin-polarised): from 35 s (3×3×3 k-mesh) to 2.8 min (6×6×6 k-mesh) on 16 vCPUs (AMD EPYC), summing to 8.4 min.", "r²SCAN relaxation in a fixed cell, 6 runs (64 atoms, 3×3×3 k-mesh, spin-polarised): from 29 s (3 steps) to 99 s (5 steps) on 16 vCPUs (AMD EPYC), summing to 5.6 min.", "r²SCAN single point, 3 runs (64 atoms, 3×3×3 k-mesh, spin-polarised): 1.8 to 3.9 min each on 16 vCPUs (AMD EPYC), summing to 8.4 min.", "Together these used 6.0 vCPU-hours.", "Its runs, timed or not, include those on the perfect crystal, but not any shared ones behind its elements' energies and its competing phases."]}}